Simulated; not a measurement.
{"formula": "Co4IrAl5", "space_group": "P4/mmm", "property": "magnetic moments under pressure", "method": {"name": "r²SCAN, from cells of slightly less and more volume with the shape and atoms relaxed, at 0 K", "program": "dft", "known_error": "In our tests of r²SCAN on three strongly magnetic metals, the net moment's fall with pressure was within 12% of the measured one in two of them, but three times too small in YFe₂, and in 29 crystals whose d ln m/d ln V was 1 or more, another meta-GGA found no magnetic order in half, and typically differed by a factor of two in the rest."}, "notes": ["The values leave out spin–orbit coupling.", "The remaining notes are on the crystal's structure and ground state.", "r²SCAN puts the magnetic metals Cr, Fe and Co too low in energy beside many of their compounds, so one that has been made can seem unstable, most of all where that element is among its competing phases.", "r²SCAN can give a metal moments that are too large, or that the real one lacks, and can choose the wrong order."], "structure": {"cell": {"a": 2.887, "c": 14.179}, "sites": [["Co", "2g", 0, 0, 0.2064], ["Co", "2g", 0, 0, 0.402], ["Ir", "1a", 0, 0, 0], ["Al", "1d", 0.5, 0.5, 0.5], ["Al", "2h", 0.5, 0.5, 0.1099], ["Al", "2h", 0.5, 0.5, 0.3045]], "relaxed_in": "r²SCAN", "starting_structure": "a calculated one from the Alexandria database"}, "values": {"log_moment_slope_with_log_volume": 3.19, "hydrostatic_bulk_modulus_GPa": 195}, "ground_state": {"method": "r²SCAN", "program": "dft", "energy_above_hull_meV_per_atom": 14, "magnetic_order": "antiferromagnetic"}, "notes_on_the_results": {"notes": ["With 2% less and more volume (steps of 0.02 in ln V), and the shape and atoms relaxed, in the same magnetic order, the pressure changes by +4.08 and −3.71 GPa, which is a bulk modulus of 195 GPa. Each 1% of volume changes a by 0.35% and c by 0.29%.", "The integral of the spin density's size, which is 0.30 μB per atom, changes by −6.16% when squeezed and by +6.59% when stretched, so d ln m/d ln V is 3.19."]}, "run_times": {"this_property": ["r²SCAN relaxation in a fixed cell, 5 runs (20 atoms, 392 k-points, spin-polarised): from 20 s (2 steps) to 39 s (3 steps) on 16 vCPUs (AMD EPYC), summing to 2.4 min."]}}